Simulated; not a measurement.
{"formula": "Fe4Ni5Rh4", "space_group": "I4/m", "property": "relaxed structure and formation energy", "method": {"name": "r²SCAN", "program": "dft", "known_error": "On magnetic metals in our tests, it missed measured formation enthalpies by 0.08 eV per atom and volumes by 2% on average. Its competing phases and elements may have used any of our builds. Put on one zero, their energies agreed within 0.13 meV per atom in nine of ten, but about one magnetic run in fifty ended in another state."}, "notes": ["A learned potential took the relaxation's first steps, and DFT finished it. No distortion of lower symmetry was looked for, except any that an order of spins or orbitals brings, so the crystal may be unstable against one.", "The hull is built from a list of measured and predicted phases of these elements, in the same method. Most of those were relaxed by a learned potential and then loosely by DFT, which in a few left the potential's cell as it was.", "In our tests the cohesive energies of 22 transition metals missed by 0.4 eV per atom on average, and a compound carries its elements' errors in proportion.", "The states at the Fermi level are averaged over about 0.1 eV.", "A label such as Ni1 counts that element's sites, in the structure's order.", "The formation energy is relative to ferromagnetic bcc Fe, ferromagnetic fcc Ni and fcc Rh.", "Our list of phases has no other structure of this formula, so none was compared.", "r²SCAN puts the magnetic metals Cr, Fe and Co too low in energy beside many of their compounds, so one that has been made can seem unstable, most of all where that element is among its competing phases. In our tests, the formation energies of CoSb, Co₂P, Zr₂Co, HfCo₂, FeGe, FeSi and Cr₃Si lay about 0.1 to 0.2 eV per atom above measured ones, but those of Pt's alloys with Cr or Fe (CrPt₃, FePt, FePt₃ and Fe₃Pt) lay about as far below.", "The calculation leaves out spin–orbit coupling, which is strong on Rh, and can change or remove the moments, and with them the order and any gap.", "r²SCAN can give a metal moments that are too large, or that the real one lacks, and can choose the wrong order."], "structure": {"cell": {"a": 9.268, "c": 3.699}, "sites": [["Fe", "8h", 0.143, 0.2224, 0], ["Ni", "2a", 0, 0, 0], ["Ni", "8h", 0.3177, 0.4568, 0], ["Rh", "8h", 0.0906, 0.6208, 0]], "relaxed_in": "r²SCAN", "before_relaxation": {"source": "a calculated one from the Alexandria database", "space_group": "I4/m", "cell": {"a": 9.353, "c": 3.703}, "sites": [["Fe", "8h", 0.145, 0.2226, 0], ["Ni", "2a", 0, 0, 0], ["Ni", "8h", 0.3169, 0.4581, 0], ["Rh", "8h", 0.0874, 0.6216, 0]]}}, "values": {"formation_energy_eV_per_atom": -0.104, "energy_above_hull_meV_per_atom": 54, "cohesive_energy_eV_per_atom": 5.0, "band_gap_eV": 0.0, "states_at_fermi_level_per_eV_per_atom": 0.51, "unenhanced_sommerfeld_coefficient_mJ_per_K2_per_mol_of_atoms": 1.2, "density_g_per_cm3": 9.7, "volume_Å3_per_atom": 12.22, "magnetic_order": "ferromagnetic", "kind_of_order_is_decided_in_this_method": true, "net_moment_μB_per_formula_unit": 19.62, "dimensions_of_bonding": 3, "is_polar": false, "nearest_neighbours_Å": {"Fe–Ni": 2.45, "Ni–Ni": 2.46, "Fe–Rh": 2.51}, "neighbours": {"Fe": "6 Ni at 2.45 to 2.71 Å, 4 Rh (1 at 2.51, 2 at 2.54 and 1 at 2.61 Å) and 2 Fe at 2.76 Å [cuboctahedron]", "Ni1": "4 Fe at 2.45 Å and 8 Ni at 2.54 Å [cuboctahedron]", "Ni2": "4 Ni (2 at 2.46 and 2 at 2.54 Å), 5 Fe (2 at 2.51, 2 at 2.56 and 1 at 2.71 Å) and 3 Rh (1 at 2.60 and 2 at 2.64 Å) [cuboctahedron]", "Rh": "4 Fe (1 at 2.51, 2 at 2.54 and 1 at 2.61 Å), 3 Ni (1 at 2.60 and 2 at 2.64 Å) and 5 Rh (4 at 2.71 and 1 at 2.80 Å) [cuboctahedron]"}, "lowest_mixture_of_other_formulas": [{"formula": "FeNi2Rh", "space_group": "P4/mmm", "share_of_atoms": 0.769, "formation_energy_eV_per_atom": -0.135, "structure_is_from": "Alexandria"}, {"formula": "FeRh", "space_group": "Pm-3m", "share_of_atoms": 0.231, "formation_energy_eV_per_atom": -0.235, "structure_is_from": "the Materials Project"}], "energy_above_that_mixture_meV_per_atom": 54}, "run_times": {"relaxation_and_ground_state": ["The learned potential PET-OMat, first guess at the structure, which DFT may not use (13 atoms): 10 s on 4 vCPUs (Intel Xeon).", "r²SCAN single point, 4 runs (13 atoms): from 10 s (192 k-points, light settings) to 42 s (192 k-points, spin-polarised, light settings) on 4 vCPUs, summing to 90 s.", "r²SCAN single point, 11 runs (spin-polarised): from 10 s (13 atoms, 192 k-points, light settings) to 76 s (52 atoms, 48 k-points, light settings) on 16 vCPUs (AMD EPYC), summing to 5.9 min.", "r²SCAN relaxation, 2 runs (spin-polarised): 21 s (13 atoms, 320 k-points, 6 steps) and 43 s (26 atoms, 144 k-points, 5 steps) on 16 vCPUs (AMD EPYC).", "r²SCAN single point with band energies (13 atoms, 648 k-points, bands at 195 k-points, spin-polarised): 32 s on 16 vCPUs (AMD EPYC).", "Together these used 2.1 vCPU-hours."]}}